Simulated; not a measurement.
{"formula": "Cs2CdCl4", "space_group": "I4/mmm", "property": "refractive index and optical absorption", "method": {"name": "r²SCAN+rVV10 by independent particles, moved to HSE06's gap, without excitons, local fields, phonons or spin–orbit coupling", "program": "dft", "known_error": "In our tests on 54 crystals with direct gaps over 1.2 eV, it missed the refractive index measured below the gap by 3% on average, while Abbe numbers were about a quarter too high, and absorption near the edge was often only half the measured."}, "notes": ["The onsets rest on HSE06's gap, which is too narrow in such halides, and leave out excitons, which lower a real edge and so take back part of that error. In our tests on five, that gap lay from 1.5 eV under the measured edge of absorption to 0.3 above it.", "The remaining notes are on the crystal's structure and ground state.", "The gap of a halide in r²SCAN+rVV10 is typically 25 to 35% too narrow, by our tests."], "caution": "The crystal's structure or ground state is in some doubt; see the notes after the results.", "structure": {"cell": {"a": 5.232, "c": 16.853}, "sites": [["Cs", "4e", 0, 0, 0.358], ["Cd", "2a", 0, 0, 0], ["Cl", "4c", 0, 0.5, 0], ["Cl", "4e", 0, 0, 0.1545]], "relaxed_in": "r²SCAN+rVV10", "starting_structure": "a measured one from the Crystallography Open Database"}, "values": {"refractive_index_at_long_wavelengths": 1.7, "electronic_permittivity": 2.88, "refractive_index_at_589_nm": 1.72, "refractive_index_at_589_nm_by_polarisation": {"across c": 1.72, "along c": 1.73}, "birefringence_at_long_wavelengths": 0.007, "birefringence_at_589_nm": 0.008, "abbe_number": 39, "onset_of_direct_absorption_at_1_per_μm_eV": 5.08, "onset_above_band_gap_eV": 0.54, "onset_of_direct_absorption_at_10_per_μm_eV": 5.56, "direct_absorption_at_589_nm_per_μm": 0, "efficiency_of_an_ideal_solar_cell_0.5_μm_thick_by_direct_absorption_percent": 0.0}, "ground_state": {"method": "r²SCAN+rVV10", "program": "dft", "energy_above_hull_meV_per_atom": 0, "magnetic_order": "none"}, "notes_on_the_results": {"notes": ["Every transition is moved up by 0.79 eV, which makes the least direct gap 5.05 eV, as in HSE06. The band gap in HSE06 is 4.54 eV, and without phonons nothing is absorbed between the two.", "The transition across r²SCAN+rVV10's least direct gap, at Γ, is allowed: its Kane energy 2|p|²/m is 1.74 eV, as a mean over polarisations (2.6 across c and 0.00 along c). That is summed over the 2 transitions within about 0.03 eV of the lowest. Another strong transition lies only 0.08 eV higher, and isn't counted.", "The polarisations' onsets lie close together: their spread, from where one reaches 1 per μm to where all do, is 0.04 eV.", "Up to 12 eV, the mean ε₂, smoothed, has peaks of 0.95 at 5.9 eV, 2.9 at 7.8 eV and 3.5 at 9.9 eV.", "The remaining notes are on the crystal's structure and ground state.", "Learned potentials relaxed some other structures of this formula and put them higher, and DFT didn't calculate them, so one may still be lower."]}, "run_times": {"this_property": ["HSE06 single point with band energies (7 atoms, 32 k-points, bands at 3 k-points): 12 s on 16 vCPUs (AMD EPYC).", "r²SCAN+rVV10 single point with independent-particle optics, 2 runs (7 atoms, 72 k-points): 15 s (1 k-point for the optics, 20 empty bands) and 69 s (41 empty bands) on 4 vCPUs (AMD EPYC).", "Together these used 8.8 vCPU-minutes."]}}